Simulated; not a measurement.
{"case": "Sn in place of Si at the interface of NiSi₂(110) on Si(110)", "method": "The results below are calculated by density functional theory, and not measured. Each follows the name of its functional. The learned potential PET-MAD relaxed 172 starting structures. From its lowest, r²SCAN in our DFT code (PAW, 500 eV, Gaussian smearing of 0.1 eV) relaxed 12 to 0.02 eV/Å on a shifted 3×3 k-mesh, and gave the listed sites' values on 6×5. The slab has a dipole correction. Its two ends are held, at the distance that PET-MAD's relaxation or else the clean cell gave, unless r²SCAN's stress across it was over 0.3 GPa and so reset that. HSE06, also in our DFT code, ran on the whole cell at r²SCAN's structures. Its value is its difference from r²SCAN on 4×3, added to r²SCAN's. Taking that on 3×3 instead moves the energies and shifts that are given by up to 0.01 eV. For 5 of HSE06's sites our DFT code warned that a state with a gap or unpaired electrons might lie lower, which wasn't pursued. Band edges are the bulk crystal's in the same functional, placed in the cell by the potential at its atoms. For the lower density, only each region's lowest site, and any undistorted rival of a distorted one, were relaxed again by r²SCAN in a wider cell, with spin where they had it and values on 3×3. The meshes leave a change of under about 0.03 eV between the densities unresolved. A site has spin only where a moment is given. Nothing has spin–orbit coupling.", "check_against_measurements": "This method failed its check against measurements: r²SCAN missed 14 segregation and partition energies at silicides and germanides by 0.46 eV (root mean square), against 0.28 eV for guessing zero, though nearly all of those rest on one study each and about half weren't at equilibrium. Its shifts at the lowest site missed 22 measured changes in the effective barrier, mostly at unknown densities of dopant, by 0.26 eV, against 0.29 eV for guessing no change, and had the right sign for only 11 of the 15 that were 0.1 eV or more. No measurement tested the segregation energy from the semiconductor's interior, which site is lowest, the barriers themselves, or any value in HSE06 or at the lower density.", "numerical_checks": "In 24 cases at contacts, r²SCAN single points in VASP came within 0.08 eV of our DFT code's for one segregation energy each and any shift, and a finer k-mesh moved those by up to 0.04 eV. A longer search found no lower site for that energy but for a form of Se in Si that only a dense sheet can take. A slab thinner by a fifth moved four dopants' energies at one contact by up to 0.07 eV from the semiconductor's interior and 0.13 eV from the metal's.", "limits": "This is one ordered interface at 0 K, with one dopant atom in each cell. It has no steps, dislocations, vacancies, clusters or second phases, which can dominate a real sample, and nothing tests whether so much of the dopant would dissolve.", "interface": "Calculated figures here are r²SCAN's, unless another method is named. NiSi₂ (fluorite type, space group Fm-3m, with a = 5.39 Å before straining) is laid with its (110) face on Si(110), and its [0 0 1] direction along the semiconductor's [0 0 1]. The semiconductor has r²SCAN's own lattice, and the contact is strained to fit it, by +1.1% both along that direction and across it. That leaves it under a mean tension of 2.0 GPa, which a relaxed film lacks. That stress lowers a dopant's energy inside the contact by about 0.06 eV for each 5 Å³ that it adds, and does the opposite for one that shrinks the crystal. The Si ends in a plane of 6 Si. The next plane has 6 Si and 3 Ni, and the one over it 6 Si and 3 Ni. The bonds from the semiconductor to the contact, up to 1.2 times the sum of the covalent radii, are 6 Si–Si of 2.37 to 2.61 Å and 3 Si–Ni of 2.37 Å. The slab has 29 Å of the semiconductor under 15 Å of the contact. The contact's far face is held on the strained crystal's sites, and is bare. Hydrogen closes every bond of the semiconductor's far face. The learned potential PET-MAD searched over where each crystal ends and how the two lie, with single atoms of Ni and Si added or removed, and r²SCAN relaxed 10 of its lowest structures. The lowest of those was taken. Short anneals with that potential then found no lower arrangement of the same atoms. The search may have missed a lower structure, and kept only abrupt ones, so any mixing or further reaction of the two crystals is left out. The structure wasn't compared with a measured one.", "definitions": "The segregation energy is that of the cell with Sn on the lowest site found at the interface, less that with it on the lowest found in one side's interior, both in place of Si. It is negative where the dopant prefers the interface, which reaches from about 5.1 Å under the boundary to 3.8 Å over it. The boundary is the height at which Si, below, meets NiSi₂. The energies in sites count from that lowest site at the interface. Every cell is neutral and has one dopant, so in an interior too the dopants form a sheet. Its carriers can pass to the other side, 1 to 2 nm away, so that reference isn't a bulk crystal's at a set Fermi level. The shift is the doped cell's barrier for electrons less the clean cell's, from the electrostatic potential at the deep atoms of each side, so that it includes any band bending in the first 1 to 2 nm. The barrier for holes changes by as much the other way. A barrier lies between the Fermi level and a band edge of bulk Si, and is negative where the Fermi level is in that band. Sn was also tried in place of Ni or as an interstitial, with DFT only where the potential put that near the lowest. Sites that replace different atoms are compared at the chemical potentials that the crystals Si and NiSi₂ set.", "dopant_density_in_1e14_per_cm2": 1.59, "segregation_energy_eV": {"from the interior of Si": {"r2SCAN": -0.17, "HSE06": -0.21}, "from the interior of NiSi₂": {"r2SCAN": -0.82, "HSE06": -0.74}}, "electron_barrier_shift_eV": {"r2SCAN": -0.05, "HSE06": -0.06}, "lowest_site_at_the_interface": {"relaxed_in": "r2SCAN", "place": "the first atomic layer of Si", "sort": "in place of Si", "height_over_the_boundary_A": -1.1, "neighbours": "5 Si at 2.54 to 2.92 Å and 1 Ni at 2.59 Å", "replaces_atom": 90}, "partition_energy_eV": {"inside NiSi₂ less inside Si": {"r2SCAN": 0.65, "HSE06": 0.52}}, "barriers_eV": {"r2SCAN": {"clean": {"for electrons": 0.33, "for holes": 0.45}, "doped": {"for electrons": 0.28, "for holes": 0.5}}, "HSE06": {"clean": {"for electrons": 0.46, "for holes": 0.69}, "doped": {"for electrons": 0.4, "for holes": 0.75}}}, "at_a_lower_density_in_r2SCAN": {"dopant_density_in_1e14_per_cm2": 0.8, "segregation_energy_eV": {"from the interior of Si": -0.18, "from the interior of NiSi₂": -0.78}, "electron_barrier_shift_eV": -0.03, "neighbours_at_the_interface": "5 Si at 2.54 to 2.90 Å and 1 Ni at 2.59 Å"}, "sites": [{"relaxed_in": "r2SCAN", "place": "the interior of Si", "sort": "in place of Si", "height_over_the_boundary_A": -16.4, "neighbours": "4 Si at 2.53 to 2.54 Å", "replaces_atom": 45, "counts_as_the_interface": false, "energy_eV": {"r2SCAN": 0.17, "HSE06": 0.21}}, {"relaxed_in": "r2SCAN", "place": "the fifth atomic layer of Si", "sort": "in place of Si", "height_over_the_boundary_A": -8.7, "neighbours": "4 Si at 2.53 to 2.54 Å", "replaces_atom": 54, "counts_as_the_interface": false, "energy_eV": {"r2SCAN": 0.16}}, {"relaxed_in": "r2SCAN", "place": "the third atomic layer of Si", "sort": "in place of Si", "height_over_the_boundary_A": -4.8, "neighbours": "4 Si at 2.53 to 2.55 Å", "replaces_atom": 86, "counts_as_the_interface": true, "energy_eV": {"r2SCAN": 0.15, "HSE06": 0.19}, "electron_barrier_shift_eV": {"r2SCAN": -0.02, "HSE06": -0.02}}, {"relaxed_in": "r2SCAN", "place": "the second atomic layer of Si", "sort": "in place of Si", "height_over_the_boundary_A": -2.9, "neighbours": "4 Si at 2.53 to 2.55 Å", "replaces_atom": 87, "counts_as_the_interface": true, "energy_eV": {"r2SCAN": 0.13}, "electron_barrier_shift_eV": {"r2SCAN": -0.03}}, {"relaxed_in": "r2SCAN", "place": "the first atomic layer of Si", "sort": "in place of Si", "height_over_the_boundary_A": -1.1, "neighbours": "5 Si at 2.54 to 2.92 Å and 1 Ni at 2.59 Å", "replaces_atom": 90, "counts_as_the_interface": true, "energy_eV": {"r2SCAN": 0.0, "HSE06": 0.0}, "electron_barrier_shift_eV": {"r2SCAN": -0.05, "HSE06": -0.06}}, {"relaxed_in": "r2SCAN", "place": "the first atomic layer of NiSi₂", "sort": "in place of Si", "height_over_the_boundary_A": 0.6, "neighbours": "3 Ni at 2.53 to 2.65 Å and 3 Si at 2.58 to 2.82 Å", "replaces_atom": 91, "counts_as_the_interface": true, "energy_eV": {"r2SCAN": 0.1, "HSE06": 0.07}, "electron_barrier_shift_eV": {"r2SCAN": 0.02, "HSE06": 0.03}}, {"relaxed_in": "r2SCAN", "place": "the interior of NiSi₂", "sort": "in place of Si", "height_over_the_boundary_A": 10.4, "neighbours": "4 Ni at 2.47 to 2.48 Å and 6 Si at 2.77 to 2.80 Å", "replaces_atom": 137, "counts_as_the_interface": false, "energy_eV": {"r2SCAN": 0.82, "HSE06": 0.74}}], "change_in_an_electrons_potential_energy": {"about": "In r²SCAN, with the dopant on that lowest site: the median over the other atoms in slices of 4 Å, against the deep atoms of Si.", "height_over_the_boundary_A": [-29, -25, -21, -17, -14, -10, -6, -2, 2, 6, 9, 13, 16], "eV": [0.0, 0.0, 0.0, 0.0, 0.0, 0.0, 0.0, 0.03, 0.05, 0.05, 0.05, 0.05, 0.05]}, "structures": {"about": "Cartesian positions in Å, both relaxed in r²SCAN. The doped one has the lowest site at the interface, and began from PET-MAD's relaxed structure. Atoms count from 1.", "cell": [[3.8496, 5.4442, 0.0], [-7.6993, 5.4442, 0.0], [0.0, 0.0, 60.1069]], "boundary_z": 37.58, "held_atoms": [1, 2, 3, 4, 13, 14, 15, 16, 25, 26, 27, 28, 37, 38, 39, 40, 41, 42, 142, 143, 144, 145, 146, 147, 160, 161, 162, 163, 164, 165, 178, 179, 180, 181, 182, 183], "clean": ["Si -1.930 8.170 7.656", "Si -3.856 4.066 7.655", "Si -3.855 5.438 9.564", "Si -1.930 6.798 9.565", "Si -1.926 8.160 11.488", "Si -3.850 4.078 11.488", "Si -3.847 5.438 13.412", "Si -1.922 6.801 13.412", "Si -1.918 8.161 15.338", "Si -3.843 4.079 15.338", "Si -3.839 5.440 17.263", "Si -1.914 6.802 17.264", "Si 1.919 2.726 7.656", "Si -3.855 9.510 7.656", "Si 3.844 5.438 9.565", "Si -5.780 6.798 9.564", "Si 1.924 2.716 11.488", "Si -3.850 9.522 11.488", "Si 3.852 5.438 13.412", "Si -5.771 6.801 13.412", "Si 1.932 2.717 15.338", "Si -3.843 9.523 15.338", "Si 3.860 5.440 17.263", "Si -5.764 6.802 17.264", "Si -1.930 2.726 7.655", "Si -0.006 4.066 7.656", "Si -0.006 5.438 9.565", "Si 1.919 6.797 9.564", "Si -1.926 2.715 11.487", "Si -0.001 4.077 11.488", "Si 0.003 5.438 13.412", "Si 1.928 6.801 13.412", "Si -1.918 2.717 15.337", "Si 0.007 4.079 15.338", "Si 0.011 5.440 17.263", "Si 1.936 6.802 17.263", "H -1.930 7.302 6.440", "H -3.857 4.933 6.439", "H -5.780 7.303 6.439", "H -3.855 10.377 6.439", "H -1.929 1.858 6.439", "H -0.006 4.934 6.439", "Si -1.910 8.162 19.189", "Si -3.835 4.080 19.189", "Si -3.831 5.441 21.114", "Si -1.906 6.803 21.115", "Si -1.902 8.164 23.040", "Si -3.827 4.082 23.039", "Si -3.823 5.442 24.963", "Si -1.898 6.805 24.966", "Si -1.895 8.165 26.892", "Si -3.819 4.083 26.888", "Si -3.815 5.444 28.812", "Si -1.890 6.806 28.819", "Si -1.886 8.167 30.746", "Si -3.811 4.084 30.735", "Si 1.939 2.718 19.189", "Si -3.835 9.525 19.189", "Si 3.868 5.441 21.114", "Si -5.756 6.803 21.115", "Si 1.947 2.720 23.040", "Si -3.827 9.526 23.039", "Si 3.876 5.442 24.964", "Si -5.748 6.805 24.966", "Si 1.955 2.721 26.892", "Si -3.819 9.527 26.888", "Si 3.884 5.444 28.812", "Si -5.740 6.806 28.819", "Si 1.963 2.723 30.746", "Si -3.811 9.528 30.735", "Si -1.910 2.718 19.189", "Si 0.015 4.080 19.189", "Si 0.019 5.441 21.114", "Si 1.944 6.803 21.115", "Si -1.902 2.720 23.040", "Si 0.023 4.082 23.039", "Si 0.026 5.442 24.964", "Si 1.951 6.805 24.966", "Si -1.895 2.721 26.892", "Si 0.030 4.083 26.888", "Si 0.034 5.444 28.812", "Si 1.959 6.806 28.819", "Si -1.886 2.723 30.746", "Si 0.039 4.084 30.735", "Si -3.807 5.452 32.651", "Si -1.882 6.806 32.673", "Si -1.878 8.170 34.596", "Si -3.802 4.075 34.555", "Si -3.806 5.462 36.470", "Si -1.880 6.888 36.571", "Si -3.816 4.119 38.434", "Ni -1.894 8.180 38.553", "Si -3.820 6.965 38.587", "Ni -3.821 5.501 40.384", "Si -5.748 4.171 40.319", "Si -5.744 6.857 40.415", "Ni -1.900 8.260 42.276", "Si -3.824 6.905 42.245", "Si -3.822 9.593 42.256", "Si 3.893 5.452 32.651", "Si -5.732 6.806 32.673", "Si 1.972 2.726 34.596", "Si -3.802 9.519 34.555", "Si 0.044 0.018 36.470", "Si -5.730 6.888 36.571", "Si -3.816 9.563 38.434", "Ni 1.956 2.736 38.553", "Si 0.030 1.521 38.587", "Ni 0.028 0.057 40.383", "Si 1.951 4.171 40.319", "Si -1.894 1.413 40.415", "Ni 1.950 2.816 42.276", "Si 0.026 1.461 42.245", "Si 0.027 4.149 42.256", "Si 0.043 5.452 32.651", "Si 1.968 6.806 32.673", "Si -1.878 2.726 34.596", "Si 0.047 4.075 34.555", "Si 0.044 5.462 36.470", "Si -1.880 1.443 36.571", "Si 0.034 4.119 38.434", "Ni -1.894 2.736 38.553", "Si 0.030 6.965 38.587", "Ni 0.028 5.501 40.384", "Si -1.898 4.171 40.319", "Si -1.894 6.857 40.415", "Ni -1.900 2.816 42.276", "Si 0.026 6.905 42.245", "Si -3.822 4.149 42.256", "Ni 0.026 5.546 44.134", "Si -1.899 4.193 44.146", "Si -1.896 6.887 44.160", "Ni -1.894 2.823 46.050", "Si 0.030 6.910 46.032", "Si -3.815 4.171 46.030", "Ni 0.039 5.539 47.912", "Si -1.888 4.186 47.941", "Si -1.884 6.889 47.935", "Ni -1.880 2.807 49.835", "Si 0.043 6.892 49.826", "Si -3.804 4.172 49.820", "Ni 0.048 5.527 51.719", "Si -1.877 4.179 51.719", "Si -1.877 6.875 51.719", "Ni -1.876 2.805 53.607", "Si 0.049 6.901 53.607", "Si -3.801 4.153 53.607", "Ni 0.026 0.102 44.134", "Si 1.950 4.193 44.146", "Si -1.896 1.443 44.160", "Ni 1.956 2.823 46.050", "Si 0.030 1.466 46.032", "Si 0.034 4.171 46.030", "Ni 0.039 0.095 47.912", "Si 1.962 4.186 47.941", "Si -1.884 1.445 47.935", "Ni 1.969 2.807 49.835", "Si 0.043 1.447 49.826", "Si 0.045 4.173 49.820", "Ni 0.048 0.083 51.719", "Si 1.972 4.179 51.719", "Si -1.877 1.431 51.719", "Ni 1.974 2.805 53.607", "Si 0.049 1.457 53.607", "Si 0.049 4.153 53.607", "Ni -3.823 5.546 44.134", "Si -5.749 4.193 44.146", "Si -5.745 6.887 44.160", "Ni -1.894 8.267 46.050", "Si -3.820 6.910 46.032", "Si -3.815 9.616 46.030", "Ni -3.811 5.539 47.912", "Si -5.737 4.186 47.941", "Si -5.733 6.889 47.935", "Ni -1.880 8.252 49.835", "Si -3.806 6.892 49.826", "Si -3.804 9.617 49.820", "Ni -3.802 5.527 51.719", "Si -5.727 4.179 51.719", "Si -5.727 6.875 51.719", "Ni -1.876 8.249 53.607", "Si -3.801 6.901 53.607", "Si -3.801 9.598 53.607"], "doped": ["Si -1.930 8.170 7.549", "Si -3.856 4.066 7.548", "Si -3.855 5.438 9.457", "Si -1.930 6.798 9.458", "Si -1.926 8.162 11.380", "Si -3.851 4.078 11.380", "Si -3.849 5.441 13.303", "Si -1.923 6.803 13.304", "Si -1.921 8.166 15.227", "Si -3.845 4.083 15.228", "Si -3.843 5.446 17.153", "Si -1.918 6.807 17.152", "Si 1.919 2.726 7.549", "Si -3.855 9.510 7.549", "Si 3.844 5.438 9.458", "Si -5.780 6.798 9.457", "Si 1.923 2.717 11.380", "Si -3.851 9.522 11.381", "Si 3.851 5.441 13.304", "Si -5.773 6.803 13.304", "Si 1.929 2.721 15.229", "Si -3.845 9.527 15.229", "Si 3.856 5.445 17.154", "Si -5.767 6.807 17.155", "Si -1.930 2.726 7.548", "Si -0.006 4.066 7.549", "Si -0.006 5.438 9.458", "Si 1.919 6.797 9.457", "Si -1.927 2.717 11.379", "Si -0.002 4.078 11.381", "Si 0.001 5.441 13.304", "Si 1.926 6.803 13.304", "Si -1.921 2.721 15.229", "Si 0.004 4.083 15.230", "Si 0.007 5.445 17.154", "Si 1.932 6.807 17.155", "H -1.930 7.302 6.333", "H -3.857 4.933 6.332", "H -5.780 7.303 6.332", "H -3.855 10.377 6.332", "H -1.929 1.858 6.332", "H -0.006 4.934 6.332", "Si -1.915 8.170 19.076", "Si -3.839 4.087 19.078", "Si -3.836 5.450 21.002", "Si -1.911 6.811 21.000", "Si -1.909 8.174 22.922", "Si -3.833 4.092 22.927", "Si -3.830 5.455 24.851", "Si -1.905 6.815 24.844", "Si -1.902 8.180 26.763", "Si -3.827 4.096 26.776", "Si -3.824 5.462 28.697", "Si -1.898 6.820 28.681", "Si -1.892 8.187 30.592", "Si -3.817 4.102 30.619", "Si 1.935 2.725 19.080", "Si -3.840 9.531 19.079", "Si 3.862 5.450 21.004", "Si -5.761 6.811 21.006", "Si 1.941 2.729 22.931", "Si -3.834 9.535 22.930", "Si 3.868 5.454 24.855", "Si -5.756 6.815 24.858", "Si 1.946 2.732 26.785", "Si -3.829 9.539 26.779", "Si 3.873 5.456 28.706", "Si -5.751 6.819 28.714", "Si 1.953 2.733 30.646", "Si -3.824 9.542 30.631", "Si -1.915 2.726 19.080", "Si 0.010 4.087 19.080", "Si 0.013 5.449 21.005", "Si 1.938 6.812 21.007", "Si -1.909 2.730 22.932", "Si 0.017 4.091 22.932", "Si 0.019 5.453 24.857", "Si 1.944 6.816 24.860", "Si -1.903 2.734 26.788", "Si 0.023 4.095 26.785", "Si 0.027 5.457 28.712", "Si 1.951 6.820 28.717", "Si -1.898 2.742 30.644", "Si 0.031 4.099 30.643", "Si -3.804 5.473 32.535", "Si -1.885 6.816 32.495", "Si -1.901 8.290 34.302", "Si -3.800 4.105 34.444", "Si -3.984 5.347 36.444", "Sn -1.891 6.874 36.413", "Si -3.836 4.103 38.443", "Ni -1.910 8.208 38.632", "Si -3.824 6.953 38.602", "Ni -3.822 5.485 40.385", "Si -5.760 4.178 40.361", "Si -5.750 6.844 40.406", "Ni -1.904 8.246 42.293", "Si -3.827 6.893 42.247", "Si -3.828 9.582 42.250", "Si 3.863 5.481 32.542", "Si -5.739 6.807 32.571", "Si 1.975 2.696 34.510", "Si -3.849 9.564 34.450", "Si 0.033 0.019 36.413", "Si -5.772 6.891 36.527", "Si -3.826 9.564 38.407", "Ni 1.953 2.706 38.531", "Si 0.023 1.494 38.566", "Ni 0.014 0.052 40.376", "Si 1.952 4.151 40.300", "Si -1.900 1.411 40.403", "Ni 1.945 2.801 42.264", "Si 0.017 1.452 42.240", "Si 0.024 4.137 42.250", "Si 0.040 5.458 32.572", "Si 1.948 6.838 32.580", "Si -1.888 2.727 34.534", "Si 0.061 4.058 34.479", "Si 0.203 5.351 36.446", "Si -1.854 1.453 36.533", "Si 0.040 4.092 38.431", "Ni -1.898 2.731 38.530", "Si 0.020 6.966 38.595", "Ni 0.027 5.482 40.368", "Si -1.903 4.156 40.314", "Si -1.900 6.838 40.433", "Ni -1.905 2.806 42.272", "Si 0.022 6.891 42.241", "Si -3.828 4.136 42.260", "Ni 0.024 5.535 44.129", "Si -1.902 4.182 44.143", "Si -1.899 6.876 44.171", "Ni -1.897 2.816 46.048", "Si 0.027 6.901 46.030", "Si -3.819 4.164 46.033", "Ni 0.038 5.534 47.911", "Si -1.889 4.181 47.940", "Si -1.885 6.883 47.940", "Ni -1.881 2.806 49.835", "Si 0.043 6.889 49.825", "Si -3.805 4.170 49.822", "Ni 0.048 5.527 51.719", "Si -1.877 4.179 51.719", "Si -1.877 6.875 51.719", "Ni -1.876 2.805 53.607", "Si 0.049 6.901 53.607", "Si -3.801 4.153 53.607", "Ni 0.024 0.091 44.127", "Si 1.946 4.180 44.139", "Si -1.899 1.434 44.158", "Ni 1.954 2.815 46.046", "Si 0.027 1.458 46.028", "Si 0.033 4.164 46.028", "Ni 0.038 0.091 47.910", "Si 1.961 4.180 47.938", "Si -1.885 1.440 47.935", "Ni 1.970 2.806 49.835", "Si 0.043 1.445 49.825", "Si 0.046 4.170 49.821", "Ni 0.048 0.083 51.719", "Si 1.972 4.179 51.719", "Si -1.877 1.431 51.719", "Ni 1.974 2.805 53.607", "Si 0.049 1.457 53.607", "Si 0.049 4.153 53.607", "Ni -3.828 5.535 44.134", "Si -5.753 4.182 44.155", "Si -5.750 6.878 44.157", "Ni -1.896 8.259 46.059", "Si -3.822 6.902 46.033", "Si -3.817 9.609 46.029", "Ni -3.812 5.534 47.914", "Si -5.739 4.182 47.944", "Si -5.734 6.884 47.935", "Ni -1.880 8.250 49.837", "Si -3.806 6.889 49.826", "Si -3.804 9.615 49.821", "Ni -3.802 5.527 51.719", "Si -5.727 4.179 51.719", "Si -5.727 6.875 51.719", "Ni -1.876 8.249 53.607", "Si -3.801 6.901 53.607", "Si -3.801 9.598 53.607"]}, "run_times": ["r²SCAN relaxation in our DFT code, 14 runs (183 atoms): 166 to 300 s each on 16 vCPUs (AMD EPYC).", "search of the dopant's sites with the learned potential PET-MAD (183 atoms): 640 s on 16 vCPUs (AMD EPYC).", "r²SCAN single point in our DFT code, 24 runs (183 atoms): 150 to 535 s each on 16 vCPUs (AMD EPYC).", "HSE06 single point in our DFT code, 12 runs (183 atoms): 298 to 498 s each on 32 vCPUs (AMD EPYC).", "r²SCAN relaxation in our DFT code, 5 runs (366 atoms): 145 to 269 s each on 32 vCPUs (AMD EPYC).", "r²SCAN single point in our DFT code, 4 runs (366 atoms): 187 to 429 s each on 32 vCPUs (AMD EPYC).", "r²SCAN band edges of a bulk crystal in our DFT code, 2 runs (2 atoms): 5 s each on 16 vCPUs (AMD EPYC).", "HSE06 band edges of a bulk crystal in our DFT code (2 atoms): 7 s on 16 vCPUs (AMD EPYC)."]}